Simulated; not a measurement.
{"formula": "Cu2ZnSnSe4", "space_group": "I-4", "property": "refractive index and optical absorption", "method": {"name": "r²SCAN by independent particles, moved to HSE06's gap, without excitons, local fields, phonons or spin–orbit coupling", "program": "dft"}, "notes": ["Optical spectrum by independent particles, in the DFT code with r²SCAN, without excitons, local fields, phonons or spin–orbit coupling. Every transition is moved up by 0.71 eV, which makes the least direct gap 0.78 eV, as in HSE06. That is also its band gap.", "The remaining notes are on the crystal's structure and ground state.", "r²SCAN puts Cu's and Ag's filled d levels too high, so such a compound's gap is typically 0.6 to 1.1 eV too narrow, and can close."], "caution": "Some of these results are doubtful; see the notes after them.", "structure": {"cell": {"a": 5.7, "c": 11.378}, "sites": [["Cu", "2a", 0, 0, 0], ["Cu", "2c", 0, 0.5, 0.25], ["Zn", "2b", 0, 0, 0.5], ["Sn", "2d", 0, 0.5, 0.75], ["Se", "8g", 0.2333, 0.259, 0.1201]], "relaxed_in": "r²SCAN", "starting_structure": "a calculated one from the Materials Project"}, "values": {"refractive_index_at_589_nm": null, "onset_of_direct_absorption_at_1_per_μm_eV": null}, "ground_state": {"method": "r²SCAN", "program": "dft", "energy_above_hull_meV_per_atom": 6, "magnetic_order": "none"}, "notes_on_the_results": {"notes": ["The unshifted direct gap is under 0.15 eV. The dipoles grow as one over that gap, and a shift doesn't shrink them, so the absorption near the edge can be far too high. So none of the figures in these notes is given as a value.", "The transition across r²SCAN's least direct gap, at Γ, is allowed: its Kane energy 2|p|²/m is 1.6 eV, as a mean over polarisations (0.00 across c and 4.8 along c). Another strong one lies only 0.04 eV higher, and isn't counted.", "Averaged over polarisations, absorption reaches 1 per μm (10⁴ cm⁻¹) at 0.81 eV, which is 0.02 eV above the band gap of 0.78 eV, and 10 per μm at 1.70 eV. At 589 nm (2.10 eV) it is 39 per μm.", "The polarisations' onsets lie close together: their spread, from where one reaches 1 per μm to where all do, is 0.05 eV.", "Up to 8 eV, the mean ε₂ has peaks of 11 at 2.1 eV, 9.3 at 5.0 eV and 10 at 7.1 eV.", "With the ions held, the mean permittivity is 10.34 in the static limit, for a long-wave index of 3.22 and a birefringence of 0.021. At 589 nm the mean refractive index is 3.29 (3.22 across c and 3.47 along c), with a birefringence of 0.247. That photon's energy lies above the direct gap, so the index there is the real part of a complex one, and can change fast with the wavelength. The mean index doesn't rise from 656 nm to 486, where it is 3.73 and 2.48, so it has no Abbe number.", "Sunlight (AM1.5G) offers 55.6 mA/cm² above the band gap of 0.78 eV, of which a film 500 nm thick on a mirror, with no reflection at its front, absorbs 54.3. With only the radiative loss of a perfect absorber with that gap, the film's efficiency would be 25.0%.", "The shift exceeds the gap that it corrects, so the strength of the absorption near the edge is uncertain."], "on_the_method": {"known_error": "Our tests don't cover a spectrum that fails its checks."}}, "run_times": {"this_property": ["HSE06 single point with band energies, 2 runs (8 atoms, 75 k-points): 46 s (bands at 1 k-point) and 76 s (bands at 3 k-points) on 16 vCPUs (AMD EPYC).", "HSE06 single point (8 atoms, 75 k-points): 43 s on 16 vCPUs (AMD EPYC).", "r²SCAN single point with independent-particle optics, 2 runs (8 atoms, 432 k-points): 36 s (1 k-point for the optics, 11 empty bands) and 8.6 min (35 empty bands) on 4 vCPUs (AMD EPYC).", "Together these used 81 vCPU-minutes."]}}